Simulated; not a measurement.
{"formula": "MgCrV(PO4)2F2", "space_group": "P-1", "property": "core-level binding energy in X-ray photoemission", "of": {"line": "P 2p3/2"}, "method": {"name": "r²SCAN+U (U = 1 eV on Cr and 1 eV on V) without the valence electrons' spin–orbit coupling, with a core electron taken out of one atom in a supercell of 120 atoms, and the valence electrons relaxed (ΔSCF)", "program": "dft", "known_error": "We have set no line with a U against a measurement. Without one, r²SCAN's own energies in crystals with a gap were usually too high, by up to 1.3 eV for a 1s line and 3.8 for others."}, "notes": ["The spins were started in the crystal's antiferromagnetic order.", "Counted from the valence band's top, an energy tells as much of that top as of the atom's charge, and a spectrum that is counted from the Fermi level would lie higher.", "The energies are the calculation's own, with no measured line to set their scale. In the supercell, the DFT code's search for a lower state of the electrons was off. Satellites, vibrations and surfaces are left out.", "The remaining notes are on the crystal's structure and ground state.", "In our tests on oxides, the gap in r²SCAN with a U missed measured ones by 0.5 eV on average, and was about as often too wide as too narrow.", "r²SCAN+U can choose the wrong magnetic order, or give one to a crystal that really has none."], "structure": {"cell": {"a": 5.087, "b": 5.384, "c": 7.277, "alpha": 110.87, "beta": 108.65, "gamma": 91.8}, "sites": [["Mg", "1a", 0, 0, 0], ["Cr", "1c", 0, 0.5, 0], ["V", "1f", 0.5, 0, 0.5], ["P", "2i", 0.3834, 0.6038, 0.7453], ["O", "2i", 0.1791, 0.6812, 0.8688], ["O", "2i", 0.3095, 0.3103, 0.0897], ["O", "2i", 0.3231, 0.3014, 0.6261], ["O", "2i", 0.3466, 0.769, 0.6112], ["F", "2i", 0.1443, 0.8538, 0.2311]], "relaxed_in": "r²SCAN+U (U = 1 eV on Cr and 1 eV on V)", "starting_structure": "a calculated one from the Materials Project"}, "values": {"binding_energy_from_the_valence_band_top_eV": 134.15, "counted_from": "the valence band's top"}, "ground_state": {"method": "r²SCAN+U", "program": "dft", "energy_above_hull_meV_per_atom": 39, "magnetic_order": "antiferromagnetic"}, "notes_on_the_results": {"notes": ["The same calculation in plain r²SCAN gives 134.63 eV.", "The hole leaves the supercell charged. The DFT code adds 0.52 eV for its periodic images, with the electrons' permittivity of 3.2 to 3.8 that it gives in PBEsol+U."]}, "run_times": {"this_property": ["r²SCAN+U single point (30 atoms, 32 k-points, spin-polarised): 21 s on 16 vCPUs (AMD EPYC).", "PBEsol+U DFPT permittivity and Born charges with their ground state (30 atoms, 64 k-points, further k-points of its own for the field's response, spin-polarised): 2.1 min on 16 vCPUs (AMD EPYC).", "pydefect, image-charge correction: 2 s on 4 vCPUs (AMD EPYC).", "r²SCAN+U ΔSCF core-level binding energy from a ground state and a core-hole run (120 atoms, 8 k-points, spin-polarised): 17 min on 16 vCPUs (Intel Xeon).", "r²SCAN single point (30 atoms, 32 k-points, spin-polarised): 32 s on 16 vCPUs (AMD EPYC).", "r²SCAN ΔSCF core-level binding energy from a ground state and a core-hole run (120 atoms, 8 k-points, spin-polarised): 15 min on 16 vCPUs (Intel Xeon).", "Together these used 9.2 vCPU-hours."]}}